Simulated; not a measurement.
{"formula": "W2MnFe3", "space_group": "P6_3/mmc", "property": "orbital make-up of the electronic states", "method": {"name": "r²SCAN, with Löwdin's projections of the states", "program": "our DFT code", "known_error": "In our tests on 61 crystals, our DFT code and VASP agreed within 0.05 eV on a centre and 1 point on a share nine times in ten, but another choice of orbitals often changes a share by 10 to 60% of itself, and typically moves a centre by 0.1 eV, or by 0.3 for an early metal's d and 0.7 for a metal's p."}, "notes": ["Our DFT code projects the states on free atoms' orbitals, made orthogonal by Löwdin's method, and our own script averages over energy, so counts and shares are approximate.", "A shell's centre is the mean energy of the middle 80% of its filled states, over all its element's atoms, and its marks are the means around their 10% and 90% points. Its count includes its share of the bonds, so a formally empty shell has one too.", "Energies are from the Fermi level, and states are counted down to −12 eV, or −17 for W 5d. A shell may have gaps between its marks, so its centre is a mean and needn't be a level. Weight in a distant band can pull a mark far out, and the centre too.", "Densities of states are of both spins, and are converged to about 5%, except beside narrow peaks and in dips. Those at the Fermi level are averaged over about 0.1 eV, so beside a steep edge they take in its tail.", "The rest of the states lies in shells that aren't named, such as most elements' outer s, or in no orbital, as between the atoms. Most metals' empty p shells aren't projected on, so their neighbours' counts and shares take in part of that weight.", "These states are calculated without spin–orbit coupling, which would split W 5d.", "The remaining notes are on the crystal's structure and ground state.", "r²SCAN puts the magnetic metals Cr, Fe and Co too low in energy beside many of their compounds, so one that has been made can seem unstable, most of all where that element is among its competing phases.", "r²SCAN can give a metal moments that are too large, or that the real one lacks, and can choose the wrong order."], "structure": {"cell": {"a": 4.704, "c": 7.862}, "sites": [["W", "4f", "1/3", "2/3", 0.0684], ["Mn", "2a", 0, 0, 0], ["Fe", "6h", 0.8274, 0.6548, 0.25]], "relaxed_in": "r²SCAN", "starting_structure": "a calculated one from the Open Quantum Materials Database"}, "values": {"filled_shells": {"W 5d": {"electrons_per_atom": 5.1, "centre_eV": -2.68, "lower_mark_eV": -5.2, "upper_mark_eV": -0.6}, "Mn 3d": {"electrons_per_atom": 5.7, "centre_eV": -3.04, "lower_mark_eV": -4.9, "upper_mark_eV": -0.7}, "Fe 3d": {"electrons_per_atom": 6.8, "centre_eV": -2.6, "lower_mark_eV": -4.7, "upper_mark_eV": -0.7}}, "states_at_the_fermi_level_per_eV_per_atom": 0.76, "mean_states_per_eV_per_atom_in_ranges_from_the_fermi_level": {"−1.5 to 0 eV": 1.08, "−0.3 to 0 eV": 0.86, "0 to 0.3 eV": 0.57, "0 to 1.5 eV": 0.89}, "shares_at_the_fermi_level_percent": {"Fe 3d": 52, "W 5d": 29, "Mn 3d": 12, "the rest": 8}, "states_at_the_fermi_level_per_eV_per_atom_of_its_element": {"W 5d": 0.66, "Mn 3d": 0.54, "Fe 3d": 0.79}}, "ground_state": {"method": "r²SCAN", "program": "our DFT code", "energy_above_hull_meV_per_atom": 137, "magnetic_order": "ferrimagnetic"}, "notes_on_the_results": {"notes": ["Within 1.5 eV of the Fermi level the density of states, per eV and atom and averaged over about 0.1 eV, is highest (1.40) at −0.85 eV. Within 1.5 eV of the Fermi level it is lowest (0.45) at +0.30 eV."]}, "run_times": {"this_property": ["Our DFT code, r²SCAN single point with density of states (12 atoms, 405 k-points, 2,304-point k-mesh for the density of states, spin-polarised): 42 s on 16 vCPUs (AMD EPYC)."]}}